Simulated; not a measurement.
{"formula": "ScZn3", "space_group": "Cmcm", "property": "orbital make-up of the electronic states", "method": {"name": "r²SCAN, with Löwdin's projections of the states", "program": "our DFT code", "known_error": "In our tests on 61 crystals, our DFT code and VASP agreed within 0.05 eV on a centre and 1 point on a share nine times in ten, but another choice of orbitals often changes a share by 10 to 60% of itself, and typically moves a centre by 0.1 eV, or by 0.3 for an early metal's d and 0.7 for a metal's p."}, "notes": ["Our DFT code projects the states on free atoms' orbitals, made orthogonal by Löwdin's method, and our own script averages over energy, so counts and shares are approximate.", "A shell's centre is the mean energy of the middle 80% of its filled states, over all its element's atoms, and its marks are the means around their 10% and 90% points. Its count includes its share of the bonds, so a formally empty shell has one too.", "In our tests against measurement (in arXiv:1505.05245 and arXiv:2007.11150), r²SCAN put the d states of Zn and Cd 1.6 to 3.2 eV too high.", "Energies are from the Fermi level, and states are counted down to −17 eV. A shell may have gaps between its marks, so its centre is a mean and needn't be a level. Weight in a distant band can pull a mark far out, and the centre too.", "Densities of states are of both spins, and are converged to about 5%, except beside narrow peaks and in dips. Those at the Fermi level are averaged over about 0.1 eV, so beside a steep edge they take in its tail.", "The rest of the states lies in shells that aren't named, such as most elements' outer s, or in no orbital, as between the atoms. Most metals' empty p shells aren't projected on, so their neighbours' counts and shares take in part of that weight.", "The d shell of Sc is wide enough to take in part of the neighbours' states, so its weight in the filled states and at the Fermi level can be too high."], "caution": "The crystal's structure or ground state is in some doubt; see the notes after the results.", "values": {"filled_shells": {"Sc 3d": {"electrons_per_atom": 2.2, "centre_eV": -1.56, "lower_mark_eV": -5.5, "upper_mark_eV": -0.2}, "Zn 3d": {"electrons_per_atom": 10.0, "centre_eV": -7.38, "lower_mark_eV": -7.9, "upper_mark_eV": -6.8}}, "states_at_the_fermi_level_per_eV_per_atom": 0.41, "mean_states_per_eV_per_atom_in_ranges_from_the_fermi_level": {"−1.5 to 0 eV": 0.53, "−0.3 to 0 eV": 0.54, "0 to 0.3 eV": 0.32, "0 to 1.5 eV": 0.42}, "shares_at_the_fermi_level_percent": {"Sc 3d": 62, "Zn 3d": 2, "the rest": 36}, "states_at_the_fermi_level_per_eV_per_atom_of_its_element": {"Sc 3d": 1.02, "Zn 3d": 0.009}}, "structure": {"cell": {"a": 4.165, "b": 9.732, "c": 6.396}, "sites": [["Sc", "4c", 0, 0.0853, 0.25], ["Zn", "4c", 0, 0.794, 0.25], ["Zn", "8f", 0, 0.3753, 0.0542]], "relaxed_in": "r²SCAN", "starting_structure": "a calculated one from the Alexandria database"}, "ground_state": {"method": "r²SCAN", "program": "our DFT code", "energy_above_hull_meV_per_atom": 5, "magnetic_order": "none"}, "notes_on_the_results": {"notes": ["Within 1.5 eV of the Fermi level the density of states, per eV and atom and averaged over about 0.1 eV, is highest (0.66) at −0.60 eV. It stays above half of that from −1.48 to +0.13 eV. Within 1.5 eV of the Fermi level it is lowest (0.26) at +0.30 eV.", "The remaining notes are on the crystal's structure and ground state.", "The crystal lies 5 meV per atom above another structure of this formula, one built by analogy with a form of LuZn₃, in space group Pnma."]}, "run_times": {"this_property": ["Our DFT code, r²SCAN single point with density of states (8 atoms, 486 k-points, 3,179-point k-mesh for the density of states): 18 s on 16 vCPUs (AMD EPYC)."]}}